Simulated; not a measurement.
{"formula": "Ti6Co5Rh", "space_group": "Immm", "property": "relaxed structure and formation energy", "method": {"name": "r²SCAN", "program": "dft", "known_error": "On magnetic metals in our tests, it missed measured formation enthalpies by 0.08 eV per atom and volumes by 2% on average. Its competing phases and elements may have used any of our builds. Put on one zero, their energies agreed within 0.13 meV per atom in nine of ten, but about one magnetic run in fifty ended in another state."}, "notes": ["A learned potential took the relaxation's first steps, and DFT finished it. No distortion of lower symmetry was looked for, except any that an order of spins or orbitals brings, so the crystal may be unstable against one.", "The hull is built from a list of measured and predicted phases of these elements, in the same method. Most of those were relaxed by a learned potential and then loosely by DFT, which in a few left the potential's cell as it was.", "In our tests the cohesive energies of 22 transition metals missed by 0.4 eV per atom on average, and a compound carries its elements' errors in proportion.", "The states at the Fermi level are averaged over about 0.1 eV.", "A label such as Ti1 counts that element's sites, in the structure's order.", "The formation energy is relative to ω-Ti (lower in r²SCAN than its usual form), ferromagnetic fcc Co (lower in r²SCAN than its usual form) and fcc Rh.", "Our list of phases has no other structure of this formula, so none was compared.", "r²SCAN puts the magnetic metals Cr, Fe and Co too low in energy beside many of their compounds, so one that has been made can seem unstable, most of all where that element is among its competing phases. In our tests, the formation energies of CoSb, Co₂P, Zr₂Co, HfCo₂, FeGe, FeSi and Cr₃Si lay about 0.1 to 0.2 eV per atom above measured ones, but those of Pt's alloys with Cr or Fe (CrPt₃, FePt, FePt₃ and Fe₃Pt) lay about as far below.", "r²SCAN can give a metal moments that are too large, or that the real one lacks, and can choose the wrong order."], "structure": {"cell": {"a": 4.252, "b": 6.018, "c": 12.769}, "sites": [["Ti", "4g", 0, 0.2435, 0], ["Ti", "8l", 0, 0.2532, 0.3306], ["Co", "2b", 0, 0.5, 0.5], ["Co", "4i", 0, 0, 0.1659], ["Co", "4j", 0.5, 0, 0.3341], ["Rh", "2c", 0.5, 0.5, 0]], "relaxed_in": "r²SCAN", "before_relaxation": {"source": "a calculated one from the Alexandria database", "space_group": "Immm", "cell": {"a": 4.228, "b": 6.064, "c": 12.685}, "sites": [["Ti", "4g", 0, 0.2421, 0], ["Ti", "8l", 0, 0.2538, 0.3302], ["Co", "2b", 0, 0.5, 0.5], ["Co", "4i", 0, 0, 0.1663], ["Co", "4j", 0.5, 0, 0.3335], ["Rh", "2c", 0.5, 0.5, 0]]}}, "values": {"formation_energy_eV_per_atom": -0.475, "energy_above_hull_meV_per_atom": 1, "cohesive_energy_eV_per_atom": 5.24, "band_gap_eV": 0.0, "states_at_fermi_level_per_eV_per_atom": 0.64, "unenhanced_sommerfeld_coefficient_mJ_per_K2_per_mol_of_atoms": 1.5, "density_g_per_cm3": 6.96, "volume_Å3_per_atom": 13.62, "magnetic_order": "ferromagnetic", "kind_of_order_is_decided_in_this_method": true, "net_moment_μB_per_formula_unit": 5.27, "dimensions_of_bonding": 3, "is_polar": false, "nearest_neighbours_Å": {"Ti–Co": 2.57, "Ti–Rh": 2.63}, "neighbours": {"Ti1": "6 Co (4 at 2.58 and 2 at 2.62 Å), 2 Rh at 2.63 Å and 6 Ti (1 at 2.93, 4 at 3.03 and 1 at 3.09 Å)", "Ti2": "7 Co at 2.57 to 2.62 Å, 1 Rh at 2.65 Å and 6 Ti at 2.96 to 3.05 Å", "Co1": "8 Ti (4 at 2.58 and 4 at 2.62 Å), 4 Co at 3.00 Å and 2 Rh at 3.01 Å", "Co2": "8 Ti (2 at 2.58, 4 at 2.59 and 2 at 2.60 Å) and 6 Co (2 at 3.00, 2 at 3.01 and 2 at 3.02 Å)", "Co3": "8 Ti (2 at 2.57 and 6 at 2.62 Å), 2 Rh at 3.00 Å and 4 Co (2 at 3.01 and 2 at 3.02 Å)", "Rh": "8 Ti (4 at 2.63 and 4 at 2.65 Å) and 6 Co (4 at 3.00 and 2 at 3.01 Å)"}, "lowest_mixture_of_other_formulas": [{"formula": "TiCo", "space_group": "Pm-3m", "share_of_atoms": 0.833, "formation_energy_eV_per_atom": -0.408, "structure_is_from": "the Materials Project"}, {"formula": "TiRh", "space_group": "Cmcm", "share_of_atoms": 0.167, "formation_energy_eV_per_atom": -0.814, "structure_is_by_analogy": true}], "energy_above_that_mixture_meV_per_atom": 1}, "run_times": {"relaxation_and_ground_state": ["The learned potential PET-OMat, first guess at the structure, which DFT may not use (12 atoms): 7 s on 4 vCPUs (AMD EPYC).", "r²SCAN single point, 11 runs (12 atoms): from 13 s (192 k-points, light settings) to 31 s (192 k-points, spin-polarised, light settings) on 4 vCPUs (AMD EPYC), summing to 4.0 min.", "r²SCAN single point, 21 runs (spin-polarised): from 12 s (12 atoms, 320 k-points, light settings) to 2.3 min (48 atoms, 144 k-points) on 16 vCPUs (AMD EPYC), summing to 12 min.", "r²SCAN relaxation, 5 runs (spin-polarised): from 15 s (12 atoms, 243 k-points, 5 steps) to 3.0 min (48 atoms, 144 k-points, 4 steps) on 16 vCPUs (AMD EPYC), summing to 7.6 min.", "r²SCAN single point with band energies (12 atoms, 540 k-points, bands at 210 k-points, spin-polarised): 33 s on 16 vCPUs (AMD EPYC).", "Together these used 5.7 vCPU-hours."]}}